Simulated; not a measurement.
{"formula": "Ba2Ca2Sb2O", "space_group": "I4/mmm", "property": "band gap under pressure", "method": {"name": "r²SCAN+rVV10, from cells of slightly less and more volume with the shape and atoms relaxed, at 0 K", "program": "dft", "known_error": "In our tests of r²SCAN on nine mostly stiff crystals without moments, the gap's dE/d ln V was on average 1.0 eV from the measured one and its dE/dP 7 meV per GPa, though a soft crystal's error per GPa can be many times that."}, "notes": ["The slopes leave out spin–orbit coupling, which can change them.", "The remaining notes are on the crystal's structure and ground state.", "Without spin–orbit coupling, a narrow gap in r²SCAN+rVV10 of a compound of Sb, Te, Hg or Tl can be too wide as well as too narrow.", "With spin–orbit coupling a gap in r²SCAN+rVV10 is usually too narrow, so it needn't be nearer the real one than the gap without."], "structure": {"cell": {"a": 4.881, "c": 17.634}, "sites": [["Ba", "4e", 0, 0, 0.1651], ["Ca", "4c", 0, 0.5, 0], ["Sb", "4e", 0, 0, 0.3732], ["O", "2a", 0, 0, 0]], "relaxed_in": "r²SCAN+rVV10", "starting_structure": "a calculated one, made by putting other elements into a structure from the Materials Project or the Crystallography Open Database and relaxing it with the learned potential PET-OMat"}, "values": {"gap_slope_with_pressure_meV_per_GPa": -58.0, "gap_slope_with_log_volume_eV": 2.61, "least_direct_gap_slope_with_log_volume_eV": 2.61, "hydrostatic_bulk_modulus_GPa": 45.1}, "ground_state": {"method": "r²SCAN+rVV10", "program": "dft", "energy_above_hull_meV_per_atom": 0, "band_gap_eV": 0.69, "band_gap_with_spin_orbit_eV": 0.48, "magnetic_order": "none"}, "notes_on_the_results": {"notes": ["With 2% less and more volume (steps of 0.02 in ln V), and the shape and atoms relaxed, the pressure changes by +0.95 and −0.86 GPa, which is a bulk modulus of 45.1 GPa. Each 1% of volume changes a by 0.30% and c by 0.41%.", "The r²SCAN+rVV10 gap changes by −54 meV when squeezed and by +51 meV when stretched, so dE/d ln V is 2.61 eV and dE/dP is −58.0 meV per GPa.", "The gap stays direct, so the least direct gap has nearly the same slope."]}, "run_times": {"this_property": ["r²SCAN+rVV10 relaxation in a fixed cell, 5 runs (7 atoms, 243 k-points): from 6 s (1 step) to 11 s (4 steps) on 16 vCPUs (AMD EPYC), summing to 41 s.", "r²SCAN+rVV10 single point with band energies, 3 runs (7 atoms, bands at 27 k-points): from 13 s to 15 s (both of those: 100 k-points) on 4 vCPUs (AMD EPYC), summing to 42 s.", "Together these used 14 vCPU-minutes."]}}